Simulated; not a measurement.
{"formula": "V6Cr5Ni", "space_group": "Immm", "property": "magnetic ground state among collinear orders", "method": {"name": "r²SCAN", "program": "dft", "known_error": "On metals of V to Ni other than oxides and halides in our tests, it told rightly whether a magnet has a net moment or is an antiferromagnet in 82 of 96, made strong magnets' net moments 14% too large on average, and gave moments to 13 of 22 that have no magnetic order. Its competing phases and elements may have used any of our builds. Put on one zero, their energies agreed within 0.13 meV per atom in nine of ten, but about one magnetic run in fifty ended in another state."}, "notes": ["The moments are spins alone, and a site's is that within a sphere whose radius is about 0.4 of its atom's shortest bond.", "A label such as V1 counts that element's sites, in the structure's order.", "Moments that are too large can reverse the polarisation's sign, as they do in iron.", "r²SCAN puts the magnetic metals Cr, Fe and Co too low in energy beside many of their compounds, so one that has been made can seem unstable, most of all where that element is among its competing phases.", "In our tests r²SCAN made most magnetic metals' net moments too large, a few by over half. A weak moment can be several times too large, and even a large one may not be real."], "caution": "Some of these results are doubtful; see the notes after them.", "structure": {"cell": {"a": 4.149, "b": 5.87, "c": 12.398}, "sites": [["V", "4g", 0, 0.2462, 0], ["V", "8l", 0, 0.2514, 0.3328], ["Cr", "2b", 0, 0.5, 0.5], ["Cr", "4i", 0, 0, 0.1669], ["Cr", "4j", 0.5, 0, 0.3359], ["Ni", "2c", 0.5, 0.5, 0]], "relaxed_in": "r²SCAN", "starting_structure": "a calculated one from the Alexandria database"}, "values": {"magnetic_order": "ferrimagnetic", "kind_of_order_is_decided_in_this_method": true, "net_moment_μB_per_formula_unit": 0.9, "magnetisation_T": 0.07, "site_moments_μB": {"V1": -1.09, "V2": -1.04, "Cr1": 1.53, "Cr2": 1.6, "Cr3": 1.6, "Ni": -0.36}, "spin_polarisation_at_fermi_level_percent": -71, "list_of_orders": [{"order": "the ground state's order (spins opposed in all of the Cr3–V1 pairs at 2.52 Å and all of the Cr2–V2 pairs at 2.53 Å)", "energy_meV_per_magnetic_atom": 0}, {"order": "spins opposed in all of the Cr3–V1 pairs at 2.52 Å and 2/3 of the Cr2–V2 pairs at 2.53 Å (0.5 to 0.9 μB on V and 0.8 to 1.2 μB on Cr)", "energy_meV_per_magnetic_atom": 33}, {"order": "no moments", "energy_meV_per_magnetic_atom": 46}]}, "ground_state": {"method": "r²SCAN", "program": "dft", "energy_above_hull_meV_per_atom": 37}, "notes_on_the_results": {"notes": ["By their coarse meshes of k-points, the list's energies can be several meV off.", "The polarisation is averaged over about 0.1 eV, and is negative since it favours the minority spin.", "Spins are opposed in all of the Cr3–V1 pairs at 2.52 Å and in all of the Cr2–V1 pairs at 2.52 Å.", "No state is clearly lower than this one, of those found from 92 collinear starts. The list's distances and energies, per V or Cr atom, are from rougher runs with fewer k-points, on the structure relaxed from parallel spins. Some spins of a parallel start turned over by themselves, so there is no relaxed parallel state to compare with."]}}